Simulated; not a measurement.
{"formula": "Sr6Ta2O11", "space_group": "P1", "property": "second-order optical susceptibility", "method": {"name": "r²SCAN perturbation theory to third order, for the electrons at low frequency with the ions held", "program": "The DFT code, with our own scripts for the figures over directions", "known_error": "In our tests on 17 crystals with gaps over 1.5 eV in r²SCAN, a main entry was typically 15% from the one measured with infrared light and at worst 3 times it, in NaNO₂, and small entries were far rougher."}, "notes": ["The response has local fields but no excitons, and keeps r²SCAN's own gap, which is about 4.3 eV on its k-mesh, though a mesh can miss the band edges.", "d is half of χ⁽²⁾, in Voigt's notation with x along a and y in the plane of a and b. Symmetry, and Kleinman's at low frequency, gives the entries that aren't listed, and all change sign in the inverted crystal.", "A powder's d is Kurtz and Perry's root mean square over orientations, which ignores phase matching. The largest d is a size, without its sign.", "Miller's ratio is the powder's d over the cube of the mean linear susceptibility.", "The values leave out spin–orbit coupling.", "The remaining notes are on the crystal's structure and ground state.", "In a wide-gap oxide of Ti, V, Nb, Ta, Mo or W, the gap in r²SCAN is typically 0 to 15% below the measured edge of absorption, by our tests."], "structure": {"cell": {"a": 5.954, "b": 5.966, "c": 19.298, "alpha": 81.73, "beta": 82.44, "gamma": 60.07}, "sites": [["Sr", "1a", 0, 0, 0], ["Sr", "1a", 0.0256, 0.0806, 0.8167], ["Sr", "1a", 0.1771, 0.2619, 0.4031], ["Sr", "1a", 0.227, 0.3584, 0.2198], ["Sr", "1a", 0.3083, 0.3153, 0.031], ["Sr", "1a", 0.3883, 0.4431, 0.6894], ["Sr", "1a", 0.4731, 0.588, 0.5004], ["Sr", "1a", 0.5251, 0.634, 0.318], ["Sr", "1a", 0.6629, 0.7177, 0.9021], ["Sr", "1a", 0.6915, 0.7953, 0.7196], ["Sr", "1a", 0.8275, 0.8898, 0.53], ["Sr", "1a", 0.8763, 0.0434, 0.1891], ["Ta", "1a", 0.0281, 0.2448, 0.6099], ["Ta", "1a", 0.3413, 0.3997, 0.8602], ["Ta", "1a", 0.6735, 0.6795, 0.1099], ["Ta", "1a", 0.8482, 0.9567, 0.3596], ["O", "1a", 0.004, 0.6796, 0.1099], ["O", "1a", 0.0535, 0.5185, 0.796], ["O", "1a", 0.0815, 0.0699, 0.2971], ["O", "1a", 0.0965, 0.6712, 0.9241], ["O", "1a", 0.1481, 0.7036, 0.4169], ["O", "1a", 0.1602, 0.061, 0.5296], ["O", "1a", 0.1858, 0.4721, 0.5815], ["O", "1a", 0.2167, 0.1076, 0.6906], ["O", "1a", 0.2324, 0.1551, 0.9129], ["O", "1a", 0.4445, 0.6447, 0.8031], ["O", "1a", 0.4839, 0.8052, 0.0295], ["O", "1a", 0.5164, 0.0378, 0.1381], ["O", "1a", 0.5402, 0.5542, 0.1903], ["O", "1a", 0.5434, 0.2004, 0.3057], ["O", "1a", 0.5893, 0.1205, 0.7991], ["O", "1a", 0.6265, 0.2902, 0.925], ["O", "1a", 0.6256, 0.8415, 0.4226], ["O", "1a", 0.6985, 0.5753, 0.6103], ["O", "1a", 0.7523, 0.239, 0.4221], ["O", "1a", 0.8009, 0.0872, 0.6374], ["O", "1a", 0.8986, 0.3212, 0.0817], ["O", "1a", 0.9287, 0.6892, 0.2947]], "relaxed_in": "r²SCAN", "starting_structure": "a guess, made by putting other elements into another crystal's structure, and relaxing or resizing it with learned potentials"}, "values": {"powder_d_pm_per_V": 0.45, "largest_d_with_pump_and_harmonic_polarised_alike_pm_per_V": 0.8, "light_polarised_for_that_d": "at θ = 87° from z and φ = −118° from x", "d_pm_per_V": {"d22": 0.6, "d23": -0.54, "d12": 0.23, "d11": 0.2, "d16": 0.19, "d32": -0.13, "d13": -0.1, "d31": 0.09, "d33": 0.01, "d14": 0.0}, "refractive_indices_for_light_polarised": {"at θ = 85° from z and φ = −38° from x": 1.891, "at θ = 78° from z and φ = 53° from x": 1.908, "at θ = 13° from z and φ = −151° from x": 1.912}, "miller_ratio_pm_per_V": 0.025}, "ground_state": {"method": "r²SCAN", "program": "dft", "energy_above_hull_meV_per_atom": 0, "magnetic_order": "none"}, "run_times": {"this_property": ["r²SCAN DFPT Raman tensors and χ⁽²⁾ with their ground state (38 atoms, 9 k-points, 32-point k-mesh for the density and further k-points of its own for the field's response): 25 min on 16 vCPUs (Intel Xeon)."]}}